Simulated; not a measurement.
{"formula": "NiPd6Ag2", "space_group": "Fmmm", "property": "plasma frequency and Fermi velocity", "method": {"name": "r²SCAN", "program": "The DFT code and BoltzTraP2 26.3.1", "known_error": "In our tests on 28 metals, its plasma frequencies missed the measured ones by 13% in the median and were mostly too high, most of all in the magnets Fe and FeSn, at 1.7 and 2.6 times the measured."}, "notes": ["BoltzTraP2 interpolated the bands from 6562 irreducible k-points. The sums over the Fermi surface are at 300 K, without spin–orbit coupling, averaged over magnetic domains. The plasma frequency is Drude's, unscreened. All electrons are taken to have one mean free path λ, which isn't calculated. Correlations that make electrons heavier are left out.", "These are the figures of the magnetic order that is given, and can change much with that order.", "The remaining notes are on the crystal's structure and ground state.", "r²SCAN can give a metal moments that are too large, or that the real one lacks, and can choose the wrong order."], "caution": "The crystal's structure or ground state is in some doubt; see the notes after the results.", "values": {"plasma_frequency_eV": 5.55, "rms_fermi_velocity_1e5_m_per_s": 5.61, "resistivity_times_mean_free_path_1e-16_ohm_m2": 10.4, "lowest_plasma_frequency_eV": 5.07, "highest_plasma_frequency_eV": 5.85, "resistivity_times_mean_free_path_along_best_axis_1e-16_ohm_m2": 9.35, "resistivity_times_mean_free_path_along_worst_axis_1e-16_ohm_m2": 13.3, "spin_polarisation_of_current_percent": 27}, "structure": {"cell": {"a": 3.923, "b": 11.765, "c": 11.737}, "sites": [["Ni", "4a", 0, 0, 0], ["Pd", "8i", 0, 0, 0.3367], ["Pd", "16m", 0, 0.1634, 0.167], ["Ag", "8h", 0, 0.3348, 0]], "relaxed_in": "r²SCAN", "starting_structure": "a calculated one from the Alexandria database"}, "ground_state": {"method": "r²SCAN", "program": "dft", "energy_above_hull_meV_per_atom": 50, "magnetic_order": "ferromagnetic", "kind_of_order_is_decided_in_this_method": false}, "notes_on_the_results": {"notes": ["The plasma frequency is 5.85 eV along a, 5.69 along b and 5.07 along c, with a root mean square of 5.55.", "The resistivity times λ is 9.35 × 10⁻¹⁶ Ω m² along a, 9.37 along b and 13.3 along c, with a harmonic mean of 10.4.", "The mean plasma frequency is 4.42 eV for the majority spin and 3.35 eV for the minority spin, which add in squares. In these sums the two spins have 0.21 and 0.35 states per eV and atom, with root-mean-square velocities of 7.27 and 4.29 × 10⁵ m/s. With one relaxation time, the current's spin polarisation is 27%, in favour of the majority spin.", "The remaining notes are on the crystal's structure and ground state.", "The magnetic order is undecided, since an order that lay near or below parallel spins in rougher runs has no final run on this structure.", "A distortion to a lower symmetry strains the crystal by up to 0.3% and shifts atoms by up to 0.02 Å, which is averaged out in the structure that is given."]}, "run_times": {"this_property": ["r²SCAN single point with band energies, 27 runs (9 atoms, 726 k-points, spin-polarised): from 68 s (bands at 437 k-points) to 2.0 min (bands at 320 k-points) on 16 vCPUs (AMD EPYC), summing to 42 min.", "BoltzTraP2, band interpolation and Boltzmann transport, 3 runs (9 atoms): from 29 s (17 bands, 302 irreducible k-points) to 47 s (18 bands, 2,393 irreducible k-points) on 4 vCPUs (Intel Xeon), summing to 1.8 min.", "BoltzTraP2, band interpolation and Boltzmann transport (9 atoms, 18 bands, 6,562 irreducible k-points): 1.9 min on 32 vCPUs (Intel Xeon).", "Together these used 12 vCPU-hours."]}}